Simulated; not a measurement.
{"formula": "Y2Se3", "space_group": "C2/m", "property": "refractive index and optical absorption", "method": {"name": "r²SCAN+rVV10 by independent particles, moved to HSE06's gap, without excitons, local fields, phonons or spin–orbit coupling", "program": "dft", "known_error": "In our tests on 54 crystals with direct gaps over 1.2 eV, it missed the refractive index measured below the gap by 3% on average, while Abbe numbers were about a quarter too high, and absorption near the edge was often only half the measured."}, "notes": ["The onsets share the error of HSE06's gap. In our tests on 150 semiconductors to which it gave 1 to 4 eV, HSE06 missed the measured gap by 0.3 eV on average, and was up to about 1 eV too narrow in ionic ones.", "Coordinates of k are in the reciprocal axes of the conventional cell.", "The remaining notes are on the crystal's structure and ground state.", "The gap in r²SCAN+rVV10 is typically 20 to 30% too narrow, by our tests."], "structure": {"cell": {"a": 7.066, "b": 12.226, "c": 6.989, "beta": 109.53}, "sites": [["Y", "2a", 0, 0, 0], ["Y", "2d", 0, 0.5, 0.5], ["Y", "4g", 0, 0.3316, 0], ["Se", "4i", 0.2584, 0, 0.7535], ["Se", "8j", 0.2491, 0.3364, 0.7547]], "relaxed_in": "r²SCAN+rVV10", "starting_structure": "a calculated one from the Alexandria database"}, "values": {"refractive_index_at_long_wavelengths": 2.52, "electronic_permittivity": 6.36, "refractive_index_at_589_nm": 2.75, "refractive_index_at_589_nm_by_polarisation": {"at 9° from c": 2.73, "along b": 2.76, "nearly perpendicular to the bc plane": 2.77}, "birefringence_at_long_wavelengths": 0.039, "birefringence_at_589_nm": 0.045, "abbe_number": null, "onset_of_direct_absorption_at_1_per_μm_eV": 2.87, "onset_above_band_gap_eV": 0.9, "onset_of_direct_absorption_at_10_per_μm_eV": 3.03, "direct_absorption_at_589_nm_per_μm": 0, "efficiency_of_an_ideal_solar_cell_0.5_μm_thick_by_direct_absorption_percent": 5.0}, "ground_state": {"method": "r²SCAN+rVV10", "program": "dft", "energy_above_hull_meV_per_atom": 0, "magnetic_order": "none"}, "notes_on_the_results": {"notes": ["Every transition is moved up by 0.47 eV, which makes the least direct gap 2.50 eV, as in HSE06. The band gap in HSE06 is 1.97 eV, and without phonons nothing is absorbed between the two.", "The transition across r²SCAN+rVV10's least direct gap, at the zone-boundary point k = (0, 1, 0), is weak: its Kane energy 2|p|²/m is 0.07 eV, as a mean over polarisations. The first transition at that point whose mean Kane energy is 1 eV or more lies 0.54 eV higher.", "Direct absorption that is under 1 per μm, but can still matter in a thick piece, begins at the least direct gap of 2.50 eV.", "Some polarisation reaches 1 per μm at 2.76 eV, and at 2.95 eV all of them do, a spread of 0.18 eV. The first polarisation lies at 48° from a and the last along b, 90° apart.", "Up to 9 eV, the mean ε₂, smoothed, has peaks of 8.5 at 3.6 eV and 7.8 at 5.7 eV.", "The mean index rises by 0.2496 from 656 to 486 nm, for an Abbe number of 7.0, which doesn't count, since the crystal absorbs at or near those wavelengths.", "Sunlight (AM1.5G) offers 15.2 mA/cm² above the band gap of 1.97 eV, of which a film 500 nm thick on a mirror, with no reflection at its front, absorbs 3.3 by direct transitions. With only the radiative loss of a perfect absorber with that gap, a film's efficiency would be 5.0%. With so indirect a gap a real film also absorbs with a phonon's help, as silicon does, and could be far more efficient.", "Spin–orbit coupling, which is left out, narrows the band gap by 0.13 eV, but hardly changes the least direct one."]}, "run_times": {"this_property": ["HSE06 single point with band energies (10 atoms, 36 k-points, bands at 2 k-points): 24 s on 16 vCPUs (AMD EPYC).", "r²SCAN+rVV10 single point with independent-particle optics, 2 runs (10 atoms, 4×4×4 k-mesh): 29 s (1 k-point for the optics, 39 empty bands) and 11 min (71 empty bands) on 4 vCPUs (AMD EPYC).", "Together these used 51 vCPU-minutes."]}}